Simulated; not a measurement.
{"formula": "C4H8ClLiO2", "space_group": "P2_12_12_1", "property": "electric field gradients and quadrupole couplings", "method": {"name": "r²SCAN+rVV10", "program": "dft", "known_error": "In our tests on 74 crystals, 83 quadrupole couplings of various elements lay typically 10% from the measured ones, and within 25% four times in five, though small ones can be far off."}, "notes": ["The gradients are for atoms at rest. Vzz is the tensor's principal value of largest size. A coupling is the size of eQVzz/h, for the isotope's tabulated quadrupole moment Q (Stone, IAEA, INDC(NDS)-0833, 2021). A site's number counts its element's sites in the structure's order.", "Our tests had no ²H. Where water or a CH₃, NH₃ or NH₄ group turns, a measured coupling is an average, and can be far smaller.", "The remaining notes are on the crystal's structure and ground state.", "The gap in r²SCAN+rVV10 is typically 20 to 30% too narrow, by our tests."], "caution": "Some of these results are doubtful; see the notes after them.", "structure": {"cell": {"a": 7.114, "b": 7.437, "c": 11.359}, "sites": [["Li", "4a", 0.1393, 0.1226, 0.0366], ["H", "4a", -0.0037, 0.0333, 0.4706], ["H", "4a", 0.0391, 0.3333, 0.6042], ["H", "4a", 0.033, 0.8536, 0.6781], ["H", "4a", 0.0441, 0.2429, 0.4002], ["H", "4a", 0.0775, 0.5253, 0.2468], ["H", "4a", 0.0791, 0.0583, 0.7555], ["H", "4a", 0.0978, 0.8663, 0.2964], ["H", "4a", 0.1465, 0.6819, 0.8555], ["C", "4a", 0.0647, 0.0097, 0.2878], ["C", "4a", 0.0844, 0.1008, 0.4059], ["C", "4a", 0.1043, 0.8233, 0.8623], ["C", "4a", 0.1209, 0.9172, 0.7451], ["O", "4a", 0.1894, 0.0897, 0.2033], ["O", "4a", 0.2245, 0.9092, 0.9466], ["Cl", "4a", 0.1827, 0.6298, 0.4813]], "relaxed_in": "r²SCAN+rVV10", "starting_structure": "a measured one from the Crystallography Open Database"}, "values": {"sites": {"Li": {"Vzz_1e21_V_per_m2": -0.043, "asymmetry": 0.85, "isotope": "7Li", "quadrupole_coupling_size_MHz": 0.041, "highest_NQR_line_MHz": 0.023}, "H1": {"Vzz_1e21_V_per_m2": 2.65, "asymmetry": 0.07, "isotope": "2H", "quadrupole_coupling_size_MHz": 0.183, "highest_NQR_line_MHz": 0.14}, "H2": {"Vzz_1e21_V_per_m2": 2.66, "asymmetry": 0.08, "isotope": "2H", "quadrupole_coupling_size_MHz": 0.184, "highest_NQR_line_MHz": 0.141}, "H3": {"Vzz_1e21_V_per_m2": 2.64, "asymmetry": 0.07, "isotope": "2H", "quadrupole_coupling_size_MHz": 0.182, "highest_NQR_line_MHz": 0.14}, "H4": {"Vzz_1e21_V_per_m2": 2.61, "asymmetry": 0.07, "isotope": "2H", "quadrupole_coupling_size_MHz": 0.18, "highest_NQR_line_MHz": 0.138}, "H5": {"Vzz_1e21_V_per_m2": 2.69, "asymmetry": 0.06, "isotope": "2H", "quadrupole_coupling_size_MHz": 0.186, "highest_NQR_line_MHz": 0.142}, "H6": {"Vzz_1e21_V_per_m2": 2.65, "asymmetry": 0.07, "isotope": "2H", "quadrupole_coupling_size_MHz": 0.183, "highest_NQR_line_MHz": 0.14}, "H7": {"Vzz_1e21_V_per_m2": 2.59, "asymmetry": 0.07, "isotope": "2H", "quadrupole_coupling_size_MHz": 0.179, "highest_NQR_line_MHz": 0.138}, "H8": {"Vzz_1e21_V_per_m2": 2.58, "asymmetry": 0.08, "isotope": "2H", "quadrupole_coupling_size_MHz": 0.178, "highest_NQR_line_MHz": 0.137}, "C1": {"Vzz_1e21_V_per_m2": 4.29, "asymmetry": 0.18}, "C2": {"Vzz_1e21_V_per_m2": 4.3, "asymmetry": 0.24}, "C3": {"Vzz_1e21_V_per_m2": 4.15, "asymmetry": 0.21}, "C4": {"Vzz_1e21_V_per_m2": 4.05, "asymmetry": 0.19}, "O1": {"Vzz_1e21_V_per_m2": -18.8, "asymmetry": 0.81, "isotope": "17O", "quadrupole_coupling_size_MHz": 11.6, "highest_NQR_line_MHz": 3.18}, "O2": {"Vzz_1e21_V_per_m2": -18.7, "asymmetry": 0.79, "isotope": "17O", "quadrupole_coupling_size_MHz": 11.6, "highest_NQR_line_MHz": 3.17}, "Cl": {"Vzz_1e21_V_per_m2": 2.25, "asymmetry": 0.81, "Vzz_axis": "at 27° to its shortest bond (to Li)", "isotope": "35Cl", "quadrupole_coupling_size_MHz": 4.45, "highest_NQR_line_MHz": 2.45}}}, "ground_state": {"method": "r²SCAN+rVV10", "program": "dft", "energy_above_hull_meV_per_atom": 194, "magnetic_order": "none"}, "notes_on_the_results": {"notes": ["By Löwdin's projections, Cl's p orbital along the axis of Vzz holds 1.91 electrons, and the two across it 1.94 each on average. These counts move charge from anions to cations, so they compare only between sites with like neighbours, and to about 0.03 electron. In our tests an imbalance of under 0.2 electron followed the gradient poorly.", "Where the asymmetry is near 1, Vzz's sign and axis say little."]}, "run_times": {"this_property": ["r²SCAN+rVV10 single point with electric field gradients (64 atoms, 72 k-points): 23 s on 16 vCPUs (AMD EPYC).", "r²SCAN+rVV10 single point (64 atoms, 72 k-points): 34 s on 16 vCPUs (AMD EPYC).", "Together these used 15 vCPU-minutes."]}}